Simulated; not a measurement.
{"formula": "NH4LiPO3F", "space_group": "P2_1/c", "property": "Seebeck coefficient against doping and temperature", "of": {"carriers": "holes"}, "method": {"name": "Boltzmann equation at a constant relaxation time, on r²SCAN's bands with spin–orbit coupling and without rVV10", "program": "The DFT code and BoltzTraP2 26.3.1", "known_error": "In our only tests with gaps over 1 eV in r²SCAN, on three oxides and TiCoSb, whose gaps reach 2.2 eV, it fell short of all 14 measured coefficients, typically by a third. Our checks add no k-points between the lines that a note describes, so a value can occasionally be off by several times what they show, above all where many bands cross near an edge, as in a supercell."}, "notes": ["Each mass is that of one parabolic band with as many holes and the same conductivity or Seebeck coefficient.", "The values without an axis are for grains of all orientations side by side. In so low a symmetry the axes are the conductivity's principal ones, which are found anew at each doping and temperature.", "While one sign of carrier conducts, the coefficient depends on how the relaxation time changes with energy, and not on its length. The second set of values has scattering in proportion to the density of states, which in doped crystals missed measurements by more, nearly always falling short, and sometimes had the wrong sign.", "Doping only moves the Fermi level in the static crystal's bands, which is crude at 10²¹ per cm³. Phonon drag and polarons are left out, and whether the crystal can be so doped or so heated isn't calculated.", "The remaining notes are on the crystal's structure and ground state.", "The gap in r²SCAN+rVV10 is typically 20 to 30% too narrow, by our tests."], "caution": "Some of these results are doubtful; see the notes after them.", "structure": {"cell": {"a": 5.47, "b": 4.935, "c": 14.084, "beta": 91.36}, "sites": [["Li", "4e", 0.1835, 0.0601, 0.2459], ["P", "4e", 0.297, 0.5653, 0.1429], ["O", "4e", 0.1269, 0.0714, 0.7106], ["O", "4e", 0.2409, 0.6365, 0.6257], ["O", "4e", 0.4335, 0.012, 0.3397], ["N", "4e", 0.24, 0.5439, 0.4225], ["H", "4e", 0.0602, -0.0053, 0.9029], ["H", "4e", 0.2548, -0.0601, 0.9955], ["H", "4e", 0.3025, 0.7209, 0.3912], ["H", "4e", 0.3407, 0.1172, 0.8991], ["F", "4e", 0.2396, 0.0733, 0.5424]], "relaxed_in": "r²SCAN+rVV10", "starting_structure": "a measured one from the Crystallography Open Database"}, "values": {"net_doping_per_cm3": [1e+18, 1e+19, 1e+20, 1e+21], "seebeck_coefficient_microvolt_per_K": {"300 K": [821, 623, 424, 227], "600 K": [873, 674, 476, 277], "900 K": [887, 689, 490, 290]}, "seebeck_coefficient_with_scattering_by_density_of_states_microvolt_per_K": {"300 K": [810, 612, 415, 228], "600 K": [913, 715, 516, 321], "900 K": [928, 730, 531, 332]}, "seebeck_coefficient_by_axis_microvolt_per_K": {"best conducting": {"300 K": [816, 618, 420, 222], "600 K": [867, 668, 470, 271], "900 K": [882, 684, 485, 285]}, "second": {"300 K": [832, 634, 436, 240], "600 K": [895, 696, 498, 300], "900 K": [904, 705, 507, 307]}, "third": {"300 K": [null, null, null, null], "600 K": [null, null, null, null], "900 K": [null, null, null, null]}}, "conductivity_over_relaxation_time_1e18_per_ohm_m_s": {"300 K": [0.001, 0.01, 0.099, 0.93], "600 K": [0.00072, 0.0072, 0.072, 0.7], "900 K": [0.00061, 0.0061, 0.061, 0.6]}, "conductivity_over_relaxation_time_by_axis_1e18_per_ohm_m_s": {"best conducting": {"300 K": [0.0018, 0.018, 0.18, 1.7], "600 K": [0.0013, 0.013, 0.13, 1.2], "900 K": [0.0011, 0.011, 0.1, 1.0]}, "second": {"300 K": [0.00075, 0.0075, 0.074, 0.7], "600 K": [0.00063, 0.0063, 0.063, 0.62], "900 K": [0.00058, 0.0058, 0.058, 0.58]}, "third": {"300 K": [null, null, null, null], "600 K": [null, null, null, null], "900 K": [null, null, null, null]}}, "fermi_level_below_the_valence_band_top_eV": {"300 K": [-0.2, -0.14, -0.08, -0.01], "600 K": [-0.44, -0.32, -0.2, -0.08], "900 K": [-0.69, -0.51, -0.33, -0.15]}, "conductivity_mass_in_electron_masses": {"300 K": [28, 28, 28, 30], "600 K": [39, 39, 39, 40], "900 K": [46, 46, 46, 47]}, "seebeck_mass_in_electron_masses": {"300 K": [13, 13, 13, 12], "600 K": [9.4, 9.4, 9.4, 9.1], "900 K": [7.0, 7.0, 7.0, 6.8]}, "highest_power_factor_over_relaxation_time_1e10_W_per_m_K2_s": {"300 K": 4.8, "600 K": 5.4, "900 K": 5.1}, "doping_at_that_power_factor_per_cm3": {"300 K": 1e+21, "600 K": 1e+21, "900 K": 1e+21}, "seebeck_coefficient_at_that_power_factor_microvolt_per_K": {"300 K": 227, "600 K": 277, "900 K": 290}, "gap_of_these_bands_eV": 6.19}, "ground_state": {"method": "r²SCAN+rVV10", "program": "dft", "energy_above_hull_meV_per_atom": 0, "magnetic_order": "none"}, "notes_on_the_results": {"notes": ["The holes are so heavy that they may hop rather than move in bands, which the calculation assumes.", "The bands have a gap of 6.19 eV, against a gap of 6.19 eV without spin–orbit coupling.", "The sums count the calculated bands' states within 1.2 eV of the band edges, with BoltzTraP2's limit on the Fermi function's argument (fd._FD_XMAX) set to 60. For the second set, our script finds the mean squared velocity at each energy in bins of 0.005 meV, on up to eight randomly shifted k-meshes.", "BoltzTraP2 interpolated the bands from 602 k-points that symmetry leaves distinct, and misses further points near the edges by about 1 meV. The crystal's lattice planes lie up to 14.1 Å apart, so each k-point near a band edge was put on a line of 16 across the zone, at right angles to those planes. As a check, the sums were repeated with lines of half as many, and with a Fourier series that is smoother from one line to the next, each time with other random shifts. That changes the given tables of Seebeck coefficients and conductivities by 3% or less, with a coefficient's size taken as at least 86 μV/K and at most 500. Any that it changes by over 5%, or doesn't give, is null, as is an axis's coefficient wherever its conductivity is. So is any mass or power factor that rests on one, or itself changes by over 10%, or whose best doping isn't settled.", "The highest power factor is sought among the dopings of 10¹⁷ to 10²¹ per cm³ that give the coefficient the carriers' own sign, and leave the Fermi level within 0.5 eV of the gap. At 300, 600 and 900 K it is still rising at one of those limits."]}, "run_times": {"this_property": ["r²SCAN single point, 2 runs (44 atoms): 7 s (32 k-points) and 11 s (100 k-points) on 16 vCPUs (AMD EPYC).", "r²SCAN single point with band energies, 2 runs (44 atoms, 32 k-points): 7 s (bands at 5 k-points) and 13 s (bands at 70 k-points) on 16 vCPUs (AMD EPYC).", "r²SCAN+SOC single point with band energies, 3 runs (44 atoms, 32 k-points): from 19 s (bands at 33 k-points) to 68 s (bands at 69 k-points) on 16 vCPUs, summing to 1.9 min.", "r²SCAN+SOC single point with band energies, 2 runs (44 atoms, 32 k-points, bands at 235 k-points): 3.0 to 6.2 min each on 16 vCPUs (Intel Xeon).", "BoltzTraP2, band interpolation and Boltzmann transport, 3 runs (44 atoms, 14 bands): from 21 s (306 irreducible k-points) to 29 s (602 irreducible k-points) on 4 vCPUs (AMD EPYC), summing to 78 s.", "Together these used 3.2 vCPU-hours."]}}